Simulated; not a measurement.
{"formula": "YWN3", "space_group": "Pm", "property": "band gap", "method": {"name": "HSE06, without phonons or spin–orbit coupling, but for the values that name the coupling", "program": "dft", "known_error": "In our tests on 150 semiconductors to which it gave 1 to 4 eV, HSE06 missed the measured gap by 0.3 eV on average, and was up to about 1 eV too narrow in ionic ones."}, "notes": ["The change that spin–orbit coupling makes to the gap is from HSE06 made self-consistent with it."], "caution": "The crystal's structure or ground state is in some doubt; see the notes after the results.", "values": {"band_gap_eV": 1.92, "gap_type": "direct", "valence_top_at": "Γ", "conduction_bottom_at": "Γ", "least_direct_gap_eV": 1.92, "band_gap_with_spin_orbit_eV": 1.93, "least_direct_gap_with_spin_orbit_eV": 1.93}, "structure": {"cell": {"a": 4.05, "b": 3.618, "c": 5.605, "beta": 111.84}, "sites": [["Y", "1a", 0, 0, 0], ["W", "1b", 0.272, 0.5, 0.6306], ["N", "1a", 0.3996, 0, 0.7932], ["N", "1b", 0.1128, 0.5, 0.2879], ["N", "1b", 0.8561, 0.5, 0.7048]], "relaxed_in": "r²SCAN", "starting_structure": "a calculated one from the Alexandria database"}, "ground_state": {"method": "r²SCAN", "program": "dft", "energy_above_hull_meV_per_atom": 81, "band_gap_eV": 1.27, "band_gap_with_spin_orbit_eV": 1.28, "magnetic_order": "none"}, "notes_on_the_results": {"notes": ["The remaining notes are on the crystal's structure and ground state.", "The crystal lies 81 meV per atom above another structure of this formula, one from our own calculations in space group Pnma."]}, "run_times": {"this_property": ["HSE06 single point with band energies (5 atoms, 200 k-points, bands at 1 k-point): 11 s on 16 vCPUs (AMD EPYC).", "HSE06 single point (5 atoms, 48 k-points): 7 s on 16 vCPUs (AMD EPYC).", "HSE06+SOC single point (5 atoms, 48 k-points): 18 s on 16 vCPUs (AMD EPYC).", "Together these used 9.6 vCPU-minutes."]}}